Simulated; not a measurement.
{"material": "amorphous SiO₂/largely crystalline HfO₂ with an oxide layer of 50% Gd and 50% Sm", "family": "dipole layers between amorphous silica and largely crystalline hafnia", "design": {"dopant": "Sm", "codopant": "Gd", "share": 50}, "added_cations_1e14_per_cm2": {"Gd": 3.63, "Sm": 3.63}, "method": "Learned potentials made this structure. NEP89 quenched the two films, and PET-MAD relaxed them, and then, with every mass set to 25 u, melted the middle of the stack at 5000 K, held it at 3200 K for 4.5 ps, cooled it to 1400 K in 9 ps and then to 100 K, and relaxed it. r²SCAN in VASP at 420 eV (PAW, Γ point, dipole correction) then relaxed it for up to 12 steps, towards 0.12 eV/Å. Atoms tagged 0 stayed where the potentials put them, and those tagged 2 moved as one body. A threshold shift is the vacuum step of a blank, which is the same stack with a layer of HfO₂, less this stack's. The learned potential is poor for open 4f shells, so it melted Y in place of Gd, and only the DFT relaxation tells the two apart. There Gd is trivalent, with its 4f electrons held in the core, so their levels are left out of the gap. The learned potential is poor for open 4f shells, so it melted Y in place of Sm, and only the DFT relaxation tells the two apart. There Sm is trivalent, with its 4f electrons held in the core, so their levels are left out of the gap. Our DFT code has no PAW file of Eu, Gd or Yb with 4f in the core, so VASP calculated these cells. The undoped ones are our DFT code's.", "check_against_measurements": "This method missed its check: for six elements, differences between mean shifts were 0.32 V off, where 0.25 was allowed and predicting no change gives 0.44. That supports a large change's direction, and not its size. The other quantities are unchecked. Measured with Gd alone, in other stacks: about −0.35 V from a cap of unknown dose, though +0.11 V without the gate's silicon overlayer (Caraveo-Frescas et al., Applied Physics Letters, 2012). No measured shift was compared for Sm.", "limits": "There is no silicon channel, gate metal or fixed charge, and the layer was put at the interface by hand. The potentials have no explicit long-range electrostatics. PET-MAD's energies favour large dipoles more than r²SCAN's do, so it probably exaggerates differences between layers. The slab's free faces can set its gap. The melt's height is fixed by an assumed volume for each oxide, which the added thickness mostly repeats.", "note": "This is one small glass. Its step scatters from glass to glass by 0.6 to 1.2 V, depending on the layer, so only the mean of many is a prediction. A state's shares are of its weight inside VASP's PAW spheres, and another division would give other shares.", "caution": "Some of these results are doubtful; see the notes after them.", "zero_of_the_shifts": "The blank only adds HfO₂ to HfO₂, which should shift nothing, yet its vacuum step lies 0.26 ± 0.05 V from that of the stack with no layer, for an unknown cause. So the zero of these shifts is unsure by about that much, and those from the blank were mostly more negative than the measured ones.", "threshold_shift_of_all_cells_V": {"mean": -0.564, "standard_error": 0.083, "cells": 127, "mean_from_the_stack_with_no_layer": -0.296}, "r2SCAN": {"vacuum_step_hafnia_less_silica_eV": 0.19, "slab_gap_eV": 3.879, "highest_filled_state_shares": {"O": 0.94, "Si": 0.0, "Hf": 0.06, "Sm": 0.0, "Gd": 0.0}, "lowest_empty_state_shares": {"O": 0.3, "Si": 0.1, "Hf": 0.07, "Sm": 0.15, "Gd": 0.38}, "threshold_shift_V": -2.096, "largest_force_left_eV_per_angstrom": 0.19, "dopants": {"Gd": {"effective_coordination_number": 5.13, "oxygen_bond_angstrom": 2.28, "share_of_its_oxygens_on_Si": 0.25, "share_of_its_oxygens_on_Hf": 0.8}, "Sm": {"effective_coordination_number": 4.95, "oxygen_bond_angstrom": 2.28, "share_of_its_oxygens_on_Si": 0.3, "share_of_its_oxygens_on_Hf": 0.75}}, "Si_O_Si_bridges": 42, "oxygens_on_one_Si": 12, "O_O_bonds": 0}, "structure_from_the_learned_potentials": {"cell_angstrom": [10.5, 10.5, 30.0], "elements": "O O O O O Si O Si O O O O Si O Si O Si O Si O O O O Si O Si Si Si O Si O O O Si O Si Si O Si Si O O Si O O Si O Si O O O O O O O Si Si O O O O Si O O O O O O Si O O Si O Hf O O O O Hf Hf O O Hf O O Hf O O Hf O Hf O O O O O Hf O Hf O O O O O O O Hf O O O Hf Hf Hf O O Hf O Hf Hf O O O Hf Hf Hf O O O O O O Hf Hf Hf O O Hf O O O O O O Hf O Sm Sm Gd O Gd O O O O O Sm O O O Sm Gd O O Gd", "tags": "00010111010101100110000000010110111000000010110111001100010111111011110112222121121122112121222212112222122121122112121222111122211211121111121211111111111111111111", "positions_angstrom": [[1.98, 3.914, 8.254], [7.871, 2.614, 8.372], [5.545, 5.747, 6.876], [5.251, 8.299, 10.81], [4.013, 0.08, 6.296], [1.648, 1.891, 12.356], [3.475, 4.823, 10.862], [2.002, 4.906, 11.508], [9.98, 6.447, 5.494], [0.63, 3.435, 15.6], [4.756, 4.007, 8.644], [5.331, 2.214, 13.853], [0.583, 4.335, 8.984], [7.013, 9.95, 9.978], [4.278, 9.259, 11.693], [0.914, 9.46, 9.234], [7.845, 2.907, 6.757], [1.542, 3.486, 12.133], [2.037, 0.008, 9.853], [8.814, 4.104, 6.236], [8.344, 1.584, 5.922], [6.611, 7.559, 8.553], [1.002, 4.284, 5.84], [5.262, 9.753, 6.912], [1.362, 9.98, 6.72], [8.335, 0.04, 6.444], [10.143, 5.045, 6.335], [0.682, 1.855, 15.397], [5.351, 8.254, 6.289], [5.556, 2.99, 15.335], [2.002, 1.298, 16.161], [2.798, 0.661, 8.548], [9.212, 4.925, 14.343], [8.38, 10.121, 10.836], [3.125, 1.57, 12.933], [9.176, 7.733, 6.133], [5.084, 4.227, 7.074], [10.095, 8.07, 7.43], [2.203, 3.553, 6.666], [0.196, 9.522, 7.785], [6.27, 3.27, 6.506], [4.989, 9.603, 8.499], [4.691, 1.722, 12.447], [9.394, 0.018, 7.699], [9.009, 1.02, 10.29], [4.819, 4.093, 10.272], [2.123, 1.965, 6.361], [7.533, 4.779, 11.388], [8.257, 10.308, 12.447], [6.122, 4.978, 10.579], [6.756, 10.362, 6.783], [8.835, 9.25, 5.515], [8.503, 6.034, 11.334], [3.802, 8.408, 12.98], [10.26, 2.956, 9.156], [2.582, 0.539, 6.948], [6.294, 7.138, 7.006], [3.005, 9.607, 10.76], [7.734, 7.048, 6.325], [5.042, 0.155, 12.138], [8.274, 3.463, 10.799], [7.613, 4.891, 14.313], [7.056, 4.367, 12.871], [1.676, 6.187, 12.407], [1.434, 1.105, 10.937], [10.331, 5.324, 7.937], [4.872, 2.663, 11.133], [0.892, 5.22, 10.299], [8.808, 2.471, 9.675], [5.388, 1.736, 16.341], [3.7, 4.014, 6.258], [6.028, 8.799, 9.465], [4.39, 4.043, 15.736], [1.83, 7.306, 22.978], [5.328, 0.623, 24.506], [0.08, 0.936, 22.679], [5.326, 3.43, 24.444], [1.843, 7.47, 20.864], [8.831, 2.056, 22.973], [10.448, 5.33, 15.841], [1.597, 5.928, 17.12], [1.828, 0.623, 24.501], [1.827, 6.273, 19.244], [9.14, 5.626, 17.199], [5.331, 8.683, 24.452], [5.331, 7.307, 22.982], [0.692, 1.432, 13.627], [7.037, 10.274, 17.411], [3.581, 9.972, 24.077], [5.327, 2.042, 20.824], [0.081, 9.974, 24.075], [0.088, 7.576, 18.793], [3.579, 0.938, 22.686], [8.83, 5.871, 24.503], [5.325, 5.87, 24.505], [7.084, 8.715, 22.5], [1.904, 7.696, 13.892], [0.079, 6.19, 22.683], [3.85, 3.449, 20.286], [5.625, 9.856, 19.524], [1.828, 5.87, 24.499], [3.579, 6.19, 22.683], [1.826, 3.43, 24.438], [7.079, 6.191, 22.69], [7.022, 6.352, 14.55], [3.573, 3.46, 22.488], [0.077, 4.719, 24.068], [8.789, 9.977, 19.959], [0.079, 8.71, 22.497], [3.234, 4.888, 18.858], [10.347, 3.36, 20.32], [3.576, 4.72, 24.069], [5.328, 2.056, 22.976], [1.803, 2.651, 20.639], [5.1, 6.838, 16.782], [7.081, 9.973, 24.081], [5.476, 4.55, 20.222], [1.828, 2.055, 22.97], [7.103, 8.68, 20.39], [1.833, 8.681, 24.447], [8.828, 3.432, 24.442], [0.074, 3.461, 22.485], [0.072, 9.066, 20.226], [5.762, 8.731, 17.399], [3.616, 5.543, 16.775], [1.776, 10.174, 20.263], [7.078, 3.464, 22.49], [7.08, 0.941, 22.692], [8.831, 8.682, 24.455], [0.255, 5.198, 19.715], [4.16, 10.097, 17.508], [7.078, 4.721, 24.074], [7.007, 3.321, 20.382], [5.529, 1.105, 18.362], [8.843, 7.499, 20.828], [8.834, 0.624, 24.503], [8.894, 6.32, 19.03], [10.43, 2.314, 18.63], [2.932, 7.808, 18.411], [5.406, 7.659, 20.904], [7.156, 2.194, 18.684], [3.588, 8.714, 22.496], [3.159, 6.424, 14.952], [8.831, 7.309, 22.983], [8.791, 2.239, 20.929], [10.224, 7.21, 11.219], [1.794, 1.209, 18.622], [3.879, 0.207, 15.424], [5.524, 9.147, 15.426], [3.623, 8.903, 20.282], [0.39, 7.261, 15.211], [6.986, 3.736, 15.328], [0.425, 8.629, 12.821], [7.266, 7.636, 18.632], [9.234, 8.834, 10.478], [1.309, 8.418, 17.007], [0.319, 10.043, 18.119], [9.864, 0.925, 15.712], [2.26, 9.211, 15.162], [5.181, 7.277, 14.51], [9.736, 10.086, 13.848], [3.819, 2.138, 18.728], [8.416, 4.635, 19.929], [8.907, 0.76, 18.037]]}, "structure_after_r2SCAN": {"cell_angstrom": [10.5, 10.5, 30.0], "elements": "O O O O O Si O Si O O O O Si O Si O Si O Si O O O O Si O Si Si Si O Si O O O Si O Si Si O Si Si O O Si O O Si O Si O O O O O O O Si Si O O O O Si O O O O O O Si O O Si O Hf O O O O Hf Hf O O Hf O O Hf O O Hf O Hf O O O O O Hf O Hf O O O O O O O Hf O O O Hf Hf Hf O O Hf O Hf Hf O O O Hf Hf Hf O O O O O O Hf Hf Hf O O Hf O O O O O O Hf O Sm Sm Gd O Gd O O O O O Sm O O O Sm Gd O O Gd", "tags": "00010111010101100110000000010110111000000010110111001100010111111011110112222121121122112121222212112222122121122112121222111122211211121111121211111111111111111111", "positions_angstrom": [[1.98, 3.914, 8.254], [7.871, 2.614, 8.372], [5.545, 5.747, 6.876], [5.291, 8.252, 10.786], [4.013, 0.08, 6.296], [1.691, 1.84, 12.308], [3.499, 4.692, 10.891], [2.019, 4.82, 11.504], [9.98, 6.447, 5.494], [0.819, 3.347, 15.411], [4.756, 4.007, 8.644], [5.472, 2.248, 13.684], [0.583, 4.335, 8.984], [6.975, 9.997, 10.001], [4.323, 9.226, 11.654], [0.914, 9.46, 9.234], [7.845, 2.907, 6.757], [1.478, 3.419, 12.078], [2.062, -0.02, 9.845], [8.814, 4.104, 6.236], [8.344, 1.584, 5.922], [6.611, 7.559, 8.553], [1.002, 4.284, 5.84], [5.262, 9.753, 6.912], [1.362, 9.98, 6.72], [8.335, 0.04, 6.444], [10.143, 5.045, 6.335], [0.85, 1.76, 15.298], [5.351, 8.254, 6.289], [5.672, 2.968, 15.192], [2.203, 1.237, 16.017], [2.798, 0.661, 8.548], [9.393, 4.734, 14.15], [8.392, 10.116, 10.806], [3.213, 1.615, 12.802], [9.176, 7.733, 6.133], [5.084, 4.227, 7.074], [10.095, 8.07, 7.43], [2.203, 3.553, 6.666], [0.196, 9.522, 7.785], [6.27, 3.27, 6.506], [4.989, 9.603, 8.499], [4.781, 1.704, 12.342], [9.394, 0.018, 7.699], [8.955, 1.077, 10.354], [4.856, 4.055, 10.255], [2.123, 1.965, 6.361], [7.526, 4.882, 11.36], [8.395, 10.091, 12.426], [6.105, 5.011, 10.557], [6.756, 10.362, 6.783], [8.835, 9.25, 5.515], [8.486, 6.132, 11.193], [3.854, 8.376, 12.929], [10.26, 2.956, 9.156], [2.582, 0.539, 6.948], [6.294, 7.138, 7.006], [3.062, 9.578, 10.708], [7.734, 7.048, 6.325], [5.085, 0.11, 12.124], [8.25, 3.528, 10.812], [7.815, 4.876, 14.327], [7.018, 4.668, 12.884], [1.804, 6.092, 12.417], [1.444, 1.062, 10.899], [10.331, 5.324, 7.937], [5.006, 2.587, 11.001], [0.95, 5.198, 10.281], [8.79, 2.511, 9.702], [5.451, 1.678, 16.145], [3.7, 4.014, 6.258], [6.05, 8.81, 9.459], [4.557, 4.104, 15.527], [2.025, 7.12, 22.779], [5.522, 0.437, 24.306], [0.274, 0.75, 22.48], [5.521, 3.244, 24.244], [2.033, 7.259, 20.668], [9.025, 1.87, 22.774], [10.633, 5.217, 15.654], [1.702, 5.752, 16.982], [2.022, 0.437, 24.302], [1.931, 6.05, 19.092], [9.355, 5.435, 17.03], [5.526, 8.497, 24.253], [5.525, 7.121, 22.783], [0.802, 1.307, 13.57], [7.174, 10.128, 17.075], [3.775, 9.785, 23.878], [5.517, 1.878, 20.683], [0.276, 9.787, 23.876], [0.276, 7.375, 18.636], [3.774, 0.751, 22.486], [9.025, 5.684, 24.304], [5.52, 5.683, 24.306], [7.278, 8.529, 22.301], [2.003, 7.661, 13.755], [0.274, 6.003, 22.484], [4.048, 3.269, 20.122], [5.846, 9.632, 19.222], [2.023, 5.683, 24.3], [3.774, 6.004, 22.484], [2.021, 3.244, 24.239], [7.274, 6.005, 22.491], [7.418, 6.354, 14.769], [3.768, 3.273, 22.289], [0.272, 4.533, 23.869], [8.943, 9.777, 19.807], [0.274, 8.524, 22.298], [3.338, 4.667, 18.706], [10.512, 3.175, 20.149], [3.77, 4.534, 23.87], [5.523, 1.869, 22.777], [1.979, 2.463, 20.464], [5.356, 6.66, 16.625], [7.275, 9.787, 23.882], [5.657, 4.356, 19.992], [2.023, 1.869, 22.77], [7.303, 8.486, 20.197], [2.027, 8.495, 24.248], [9.023, 3.245, 24.243], [0.269, 3.275, 22.286], [0.23, 8.866, 20.057], [5.954, 8.548, 17.201], [3.771, 5.523, 16.742], [1.942, 9.919, 20.088], [7.272, 3.278, 22.291], [7.274, 0.754, 22.493], [9.026, 8.496, 24.256], [0.38, 5.024, 19.617], [4.257, 9.899, 17.278], [7.272, 4.534, 23.875], [7.179, 3.125, 20.198], [5.692, 0.924, 18.088], [9.016, 7.302, 20.633], [9.029, 0.438, 24.304], [9.064, 6.128, 18.848], [10.593, 2.189, 18.442], [3.253, 7.419, 18.188], [5.623, 7.471, 20.713], [7.28, 1.989, 18.5], [3.783, 8.527, 22.296], [3.224, 6.561, 15.01], [9.025, 7.123, 22.784], [8.966, 2.047, 20.725], [10.295, 7.278, 10.977], [2.0, 1.05, 18.452], [4.008, 0.046, 15.167], [5.594, 8.926, 15.227], [3.837, 8.686, 20.072], [0.478, 7.184, 15.036], [7.143, 3.644, 15.212], [0.578, 8.59, 12.606], [7.486, 7.483, 18.423], [9.195, 8.888, 10.201], [1.567, 8.272, 16.842], [0.446, 9.831, 18.008], [10.045, 0.847, 15.675], [2.132, 9.311, 14.878], [5.41, 6.989, 14.296], [9.9, 9.88, 13.9], [4.066, 1.973, 18.578], [8.56, 4.432, 19.69], [9.064, 0.601, 17.894]]}, "notes_on_the_results": {"known_limit": "Where our DFT code holds a lanthanide's 4f shell in the core, it uses pslibrary's PAW files with an added f projector. That projector was set by agreement with VASP, so a repeat in VASP isn't wholly independent. "}, "run_times": ["melt and quench of 2 cells with the learned potential PET-MAD, 64 runs (164 atoms): 3,923 to 6,856 s each on 4 vCPUs (AMD EPYC).", "r²SCAN relaxation in VASP, 127 runs (164 atoms): 1,276 to 7,498 s each on 16 vCPUs (AMD EPYC, Intel Xeon).", "HSE06 single point in VASP, 4 runs (164 atoms): 1,474 to 2,266 s each on 16 vCPUs (AMD EPYC)."]}